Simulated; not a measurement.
{"formula": "Pd5AgAu4", "space_group": "P4/mmm", "property": "orbital make-up of the electronic states", "method": {"name": "r²SCAN, with Löwdin's projections of the states", "program": "our DFT code", "known_error": "In our tests on 61 crystals, our DFT code and VASP agreed within 0.05 eV on a centre and 1 point on a share nine times in ten, but another choice of orbitals often changes a share by 10 to 60% of itself, and typically moves a centre by 0.1 eV, or by 0.3 for an early metal's d and 0.7 for a metal's p."}, "notes": ["Our DFT code projects the states on free atoms' orbitals, made orthogonal by Löwdin's method, and our own script averages over energy, so counts and shares are approximate.", "A shell's centre is the mean energy of the middle 80% of its filled states, over all its element's atoms, and its marks are the means around their 10% and 90% points. Its count includes its share of the bonds, so a formally empty shell has one too.", "Energies are from the Fermi level, and states are counted down to −12 eV. A shell may have gaps between its marks, so its centre is a mean and needn't be a level. Weight in a distant band can pull a mark far out, and the centre too.", "Densities of states are of both spins, and are converged to about 5%, except beside narrow peaks and in dips. Those at the Fermi level are averaged over about 0.1 eV, so beside a steep edge they take in its tail.", "The rest of the states lies in shells that aren't named, such as most elements' outer s, or in no orbital, as between the atoms. Most metals' empty p shells aren't projected on, so their neighbours' counts and shares take in part of that weight.", "These states are calculated without spin–orbit coupling, which would split Au 5d."], "values": {"filled_shells": {"Pd 4d": {"electrons_per_atom": 9.4, "centre_eV": -2.01, "lower_mark_eV": -4.7, "upper_mark_eV": -0.5}, "Ag 4d": {"electrons_per_atom": 9.8, "centre_eV": -4.23, "lower_mark_eV": -5.4, "upper_mark_eV": -2.1}, "Au 5d": {"electrons_per_atom": 9.7, "centre_eV": -3.99, "lower_mark_eV": -5.7, "upper_mark_eV": -1.4}}, "states_at_the_fermi_level_per_eV_per_atom": 0.46, "mean_states_per_eV_per_atom_in_ranges_from_the_fermi_level": {"−1.5 to 0 eV": 1.75, "−0.3 to 0 eV": 0.79, "0 to 0.3 eV": 0.4, "0 to 1.5 eV": 0.29}, "shares_at_the_fermi_level_percent": {"Pd 4d": 65, "Au 5d": 12, "Ag 4d": 1, "the rest": 22}, "states_at_the_fermi_level_per_eV_per_atom_of_its_element": {"Pd 4d": 0.59, "Ag 4d": 0.056, "Au 5d": 0.13}}, "structure": {"cell": {"a": 2.841, "c": 19.982}, "sites": [["Pd", "1a", 0, 0, 0], ["Pd", "2g", 0, 0, 0.2003], ["Pd", "2g", 0, 0, 0.4005], ["Ag", "1d", 0.5, 0.5, 0.5], ["Au", "2h", 0.5, 0.5, 0.1001], ["Au", "2h", 0.5, 0.5, 0.3005]], "relaxed_in": "r²SCAN", "starting_structure": "a calculated one from the Alexandria database"}, "ground_state": {"method": "r²SCAN", "program": "our DFT code", "energy_above_hull_meV_per_atom": 20, "magnetic_order": "none"}, "notes_on_the_results": {"notes": ["Within 1.5 eV of the Fermi level the density of states, per eV and atom and averaged over about 0.1 eV, is highest (2.18) at −1.10 eV. Within 1.5 eV of the Fermi level it is lowest (0.22) at the upper end of that range."]}, "run_times": {"this_property": ["Our DFT code, r²SCAN single point with density of states (10 atoms, 432 k-points, 2,116-point k-mesh for the density of states): 20 s on 16 vCPUs (AMD EPYC)."]}}